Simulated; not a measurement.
{"subject": "A step of wet etching: the Si–O bond of Si(OH)₃–OC(O)CH₃, attacked in water by HF₂⁻, with 3 further water molecules", "context": "The cluster is a free molecule that stands for one site of deposited SiO₂, with no lattice to hold it. The etchant is met in buffered and dilute HF. Clusters and etchants are crossed systematically, so this needn't be a workable etch, and one step's rate isn't a film's etch rate.", "cluster_smiles": "CC(=O)[O:2][Si:1](O)(O)O", "etchant_smiles": "[F-:3].F", "numbered_atoms": "1 is the centre, 2 leaves it, and 3 or an atom like it attacks. Protons on N, O, S and halogens are free to move, so the names are of the starting forms.", "total_charge": -1, "method": {"search": "A learned potential (OrbMol-v2), with a correction for the solvent that we fitted to DFT, searched at random for the complexes, intermediates and saddles, with protons passing directly or by way of the other molecules. It kept only paths on which the named etchant breaks the named bond, though a water may bind the centre too, and which leave the cluster's other bonds whole. So an attack by another of the molecules, on another bond or on a capping group may be faster. Most of that search ran on a quicker network that we taught to copy the potential, which then refined the lowest. All structures are closed shells, so no path by way of radicals, or of the solid's own electrons and holes, was searched.", "structures_and_vibrations": "B3LYP-D4 in PySCF, in a C-PCM continuum of water with SMD's radii (but at least 2 Å for metals), then converged the lowest candidates, followed each saddle downhill to both its ends by relaxations in short steps, and gave the vibrations, by differences of its forces. Its basis is def2-SVP on H to F, and def2-TZVP on heavier atoms without the main groups' f functions, with diffuse functions on N, chalcogens and halogens. Every structure, vibration and energy here is from DFT or beyond. ", "energies": "Final energies are single points by PySCF, in the def2-TZVPD basis with density fitting, in SMD's continuum of water at 25 °C, with SMD18's radii for Br and I and at least 2 Å for each metal. Elements past Kr have def2's scalar-relativistic core potentials, and there is no other relativity, no spin–orbit coupling and no counterpoise correction. The second continuum is C-PCM, with 1.2 times the van der Waals radii (1.32 Å for H, and at least 2.4 Å for metals) and no surface tensions. The values in a vacuum are on the same structures. There most ions with two or more negative charges don't bind their last electrons, which only the basis holds in. CCSD(T) is a composite estimate of its basis limit in a vacuum, with ωB97M-V's solvation energy added: Hartree–Fock in quadruple zeta, MP2's correlation extrapolated from triple and quadruple zeta (both by PySCF), and Psi4's DLPNO-CCSD(T) less its local MP2 in triple zeta, with its normal cut-offs, but for a tight one on pairs and looser ones on triples. The bases are jun-cc-pV(n+d)Z for H, B to F and Al to Cl, cc-pwCVnZ for the d block, and aug-cc-pwCVnZ less its highest diffuse shell for the heavier p block, with core potentials from Cu on. The d block's outer cores and the heavier p block's d shells are correlated, and other cores are frozen. On 14 small reactions of ours, the local approximation was 0.014 eV (0.6% of their mean size) from canonical CCSD(T) on average, and at most 0.04 eV (3%), and bound every complex a little too weakly.", "charges_and_bond_orders": "Charges, Wiberg's bond orders (both in intrinsic atomic orbitals) and frontier levels are ωB97M-V's in SMD. Atoms are numbered by their lines in that point's own structure, and angles are in degrees.", "free_energies": "A free energy adds to each method's energy the zero-point and thermal terms of a rigid rotor and harmonic oscillator, with Grimme's free-rotor entropy for soft modes, at 1 mol/L. Each state is the lowest arrangement that was found for it, with no symmetry number or entropy of conformers, so values are for one bond. Changes of conformer and of hydrogen bonds, the moves of protons away from an intermediate's centre or within the reactants' and products' complexes, and a metal's uptake of water are all taken to be fast.", "barriers_and_rates": "The barrier is the largest rise in free energy along the path, from the separate reactants, their complex, or any intermediate that is reached before that rise's top. B3LYP-D4, with estimated thermal terms, judges which minima off the path are so reached. But where such a minimum seemed deep enough to raise the barrier, and its way in lay within about 30 kJ/mol of that top, ωB97M-V at 25 °C settles it for all methods. Every method's barrier is along the path that is lowest by ωB97M-V, which needn't be its own lowest. Rates are Eyring's, with no tunnelling or recrossing. The continuum is that of pure water at 25 °C at every temperature, which is a rough stand-in for a hot or concentrated bath, and its own entropy is counted in the energy. Bringing molecules together costs a gas's entropy here, so a barrier from the separate reactants probably grows too fast with temperature, by roughly 15 kJ/mol in 100 K, and these rates give no reliable activation energy."}, "known_errors": "These calculations missed their check against measurements, in every method. On 31 measured rates of molecules in water, ωB97M-V's barriers are 13 kJ/mol (17%) off on average, which is over a hundredfold in rate. It orders 49 of 53 clearly different pairs of molecules' rates rightly, but its differences are about as far off as the measured ones are large. Against 19 etch rates of Si, Ge and their compounds, each taken as one site's barrier, it's 27 kJ/mol (30%) off, and orders only 16 of 21 clear pairs rightly, so it doesn't predict selectivities. Its 22 activation energies are 30 kJ/mol (51%) too low on average. No molecule tested an oxidation, fluoride's attack on Si, or any bond of Si or Ge but Si–O, and nothing tested HfO₂, ZrO₂, a low-k film or any III–V compound but AlN. For Si–O bonds, ωB97M-V's barriers are 13 kJ/mol (19%) too high on average for four methylsiloxanes with H₃O⁺ and OH⁻, but 30 (30%) too low against six etch rates of silica. In our own tests, three new searches in place of the one, with an earlier and less thorough way of following them up, moved 102 barriers by 4 kJ/mol (6%) on average, 13 of them by over 10, and by at most 26. Converging and vibrating the structures again in a triple-zeta basis on every atom moved 21 smaller cases' barriers by 1.2 kJ/mol (1.4%) on average, and by at most 4. The forces leave out the grid's response. Adding it, on a finer grid, moved 34 structures' free energies by 0.3 kJ/mol on average (0.4% of a typical barrier), and by at most 3.", "separate_reactants": {"about": "The zero of every level is the cluster alone at 1 mol/L, and the etchant together with its waters at 1 mol/L, each in the continuum. The etchant's waters are arranged as in a further search, for forms with fewer hydrogen bonds, whose softer vibrations lower the free energy. ", "cluster": {"centre": "Si5", "centre's_charge": 1.97, "centre's_neighbours": [{"atoms": "Si5–O4", "group": "O(C), which leaves", "length_ang": 1.675, "bond_order": 0.62, "charge": -0.71, "hydrogen_bonds_accepted": 0}, {"atoms": "Si5–O6", "group": "OH", "length_ang": 1.623, "bond_order": 0.77, "charge": -0.91, "hydrogen_bonds_accepted": 0, "angle_from_the_leaving_atom": 105}, {"atoms": "Si5–O7", "group": "OH", "length_ang": 1.622, "bond_order": 0.77, "charge": -0.91, "hydrogen_bonds_accepted": 0, "angle_from_the_leaving_atom": 107}, {"atoms": "Si5–O8", "group": "OH", "length_ang": 1.627, "bond_order": 0.77, "charge": -0.91, "hydrogen_bonds_accepted": 0, "angle_from_the_leaving_atom": 111}], "highest_filled_eV": -10.875, "lowest_empty_eV": 0.649}, "etchant_with_its_waters": {"molecules": "HF₂⁻ + 3 H₂O", "highest_filled_eV": -11.33, "imaginary_modes_counted_as_real_per_cm": ["52i"]}}, "mechanism": "associative: the centre takes a new group, and the bond breaks afterwards", "lowest_path_found": [{"point": "the reactants' complex", "molecules": "SiC₂H₆O₅ + HF₂⁻ + 3 H₂O", "free_energy_at_25_C_kJ_per_mol": {"ωB97M-V": 17.8, "PBE0-D3(BJ)": 10.6, "r²SCAN-D4": 5.0, "LC-ωPBE-D3(BJ)": 22.4, "ωB97M-V in C-PCM": 9.9}, "energy_without_thermal_terms_by_ωB97M-V_kJ_per_mol": -63.0, "centre": "Si5", "centre's_charge": 1.93, "centre's_neighbours": [{"atoms": "Si5–O4", "group": "O(C), which leaves", "length_ang": 1.68, "bond_order": 0.62, "charge": -0.7, "hydrogen_bonds_accepted": 0}, {"atoms": "Si5–O6", "group": "OH", "length_ang": 1.621, "bond_order": 0.79, "charge": -0.94, "hydrogen_bonds_accepted": 0, "angle_from_the_leaving_atom": 101}, {"atoms": "Si5–O7", "group": "OH", "length_ang": 1.631, "bond_order": 0.76, "charge": -0.91, "hydrogen_bonds_accepted": 1, "angle_from_the_leaving_atom": 111}, {"atoms": "Si5–O8", "group": "OH", "length_ang": 1.622, "bond_order": 0.79, "charge": -0.94, "hydrogen_bonds_accepted": 0, "angle_from_the_leaving_atom": 107}]}, {"point": "saddle 1", "what": "Between the two ends of its descents, Si5–F9 forms and H20 moves from F9 to F10.", "unstable_mode_per_cm": "172i", "that_mode_mostly_changes": ["Si5–F9", "F9–H20"], "free_energy_at_25_C_kJ_per_mol": {"ωB97M-V": 33.7, "PBE0-D3(BJ)": 38.3, "r²SCAN-D4": 25.6, "LC-ωPBE-D3(BJ)": 45.0, "ωB97M-V in C-PCM": 32.3}, "energy_without_thermal_terms_by_ωB97M-V_kJ_per_mol": -47.2, "centre": "Si5", "centre's_charge": 1.89, "centre's_neighbours": [{"atoms": "Si5–O4", "group": "O(C), which leaves", "length_ang": 1.751, "bond_order": 0.52, "charge": -0.68, "hydrogen_bonds_accepted": 0}, {"atoms": "Si5–O6", "group": "OH", "length_ang": 1.635, "bond_order": 0.76, "charge": -0.94, "hydrogen_bonds_accepted": 0, "angle_from_the_leaving_atom": 98}, {"atoms": "Si5–O7", "group": "OH", "length_ang": 1.65, "bond_order": 0.73, "charge": -0.92, "hydrogen_bonds_accepted": 0, "angle_from_the_leaving_atom": 91}, {"atoms": "Si5–O8", "group": "OH", "length_ang": 1.632, "bond_order": 0.77, "charge": -0.93, "hydrogen_bonds_accepted": 0, "angle_from_the_leaving_atom": 96}, {"atoms": "Si5–F9", "group": "F", "length_ang": 2.135, "bond_order": 0.24, "charge": -0.6, "hydrogen_bonds_accepted": 1, "angle_from_the_leaving_atom": 173}], "other_changing_bonds": [{"atoms": "F9–H20", "length_ang": 1.248, "bond_order": 0.32}, {"atoms": "F10–H20", "length_ang": 1.058, "bond_order": 0.49}]}, {"point": "intermediate 1", "what": "an adduct", "molecules": "SiC₂H₆O₅F⁻ + HF + 3 H₂O", "free_energy_at_25_C_kJ_per_mol": {"ωB97M-V": 8.0, "PBE0-D3(BJ)": 4.4, "r²SCAN-D4": -5.6, "LC-ωPBE-D3(BJ)": 13.7, "ωB97M-V in C-PCM": 4.7}, "energy_without_thermal_terms_by_ωB97M-V_kJ_per_mol": -82.1, "centre": "Si5", "centre's_charge": 1.91, "centre's_neighbours": [{"atoms": "Si5–O4", "group": "O(C), which leaves", "length_ang": 1.898, "bond_order": 0.42, "charge": -0.66, "hydrogen_bonds_accepted": 0}, {"atoms": "Si5–O6", "group": "OH", "length_ang": 1.667, "bond_order": 0.71, "charge": -0.92, "hydrogen_bonds_accepted": 0, "angle_from_the_leaving_atom": 87}, {"atoms": "Si5–O7", "group": "OH", "length_ang": 1.668, "bond_order": 0.7, "charge": -0.91, "hydrogen_bonds_accepted": 1, "angle_from_the_leaving_atom": 92}, {"atoms": "Si5–O8", "group": "OH", "length_ang": 1.675, "bond_order": 0.68, "charge": -0.9, "hydrogen_bonds_accepted": 1, "angle_from_the_leaving_atom": 86}, {"atoms": "Si5–F9", "group": "F", "length_ang": 1.694, "bond_order": 0.5, "charge": -0.65, "hydrogen_bonds_accepted": 0, "angle_from_the_leaving_atom": 176}]}, {"point": "saddle 2", "what": "Between the two ends of its descents, Si5–O4 breaks and H20 moves from F10 to O13.", "unstable_mode_per_cm": "142i", "that_mode_mostly_changes": ["O4–Si5"], "free_energy_at_25_C_kJ_per_mol": {"ωB97M-V": 17.1, "PBE0-D3(BJ)": 13.3, "r²SCAN-D4": 1.3, "LC-ωPBE-D3(BJ)": 25.7, "ωB97M-V in C-PCM": 13.1}, "energy_without_thermal_terms_by_ωB97M-V_kJ_per_mol": -71.6, "centre": "Si5", "centre's_charge": 1.94, "centre's_neighbours": [{"atoms": "Si5–O4", "group": "O(C), which leaves", "length_ang": 2.292, "bond_order": 0.22, "charge": -0.67, "hydrogen_bonds_accepted": 0}, {"atoms": "Si5–O6", "group": "OH", "length_ang": 1.644, "bond_order": 0.75, "charge": -0.91, "hydrogen_bonds_accepted": 0, "angle_from_the_leaving_atom": 80}, {"atoms": "Si5–O7", "group": "OH", "length_ang": 1.642, "bond_order": 0.74, "charge": -0.91, "hydrogen_bonds_accepted": 1, "angle_from_the_leaving_atom": 86}, {"atoms": "Si5–O8", "group": "OH", "length_ang": 1.651, "bond_order": 0.72, "charge": -0.91, "hydrogen_bonds_accepted": 1, "angle_from_the_leaving_atom": 82}, {"atoms": "Si5–F9", "group": "F", "length_ang": 1.648, "bond_order": 0.56, "charge": -0.62, "hydrogen_bonds_accepted": 0, "angle_from_the_leaving_atom": 176}], "other_changing_bonds": [{"atoms": "F10–H20", "length_ang": 1.068, "bond_order": 0.48}, {"atoms": "O13–H20", "length_ang": 1.31, "bond_order": 0.34}]}, {"point": "the products' complex", "molecules": "SiH₃O₃F + C₂H₃O₂⁻ + F⁻ + H₃O⁺ + 2 H₂O", "free_energy_at_25_C_kJ_per_mol": {"ωB97M-V": -4.9, "PBE0-D3(BJ)": -22.2, "r²SCAN-D4": -29.0, "LC-ωPBE-D3(BJ)": -3.6, "ωB97M-V in C-PCM": -12.1}, "energy_without_thermal_terms_by_ωB97M-V_kJ_per_mol": -81.7, "centre": "Si5", "centre's_charge": 1.99, "centre's_neighbours": [{"atoms": "Si5–O4", "group": "O(C), which leaves", "length_ang": 3.653, "bond_order": 0, "charge": -0.67, "hydrogen_bonds_accepted": 1}, {"atoms": "Si5–O6", "group": "OH", "length_ang": 1.619, "bond_order": 0.8, "charge": -0.96, "hydrogen_bonds_accepted": 0}, {"atoms": "Si5–O7", "group": "OH", "length_ang": 1.627, "bond_order": 0.75, "charge": -0.93, "hydrogen_bonds_accepted": 1}, {"atoms": "Si5–O8", "group": "OH", "length_ang": 1.62, "bond_order": 0.79, "charge": -0.95, "hydrogen_bonds_accepted": 0}, {"atoms": "Si5–F9", "group": "F", "length_ang": 1.616, "bond_order": 0.6, "charge": -0.6, "hydrogen_bonds_accepted": 0}]}], "barrier": {"at_25_C_kJ_per_mol": {"ωB97M-V": 33.7, "PBE0-D3(BJ)": 38.3, "r²SCAN-D4": 25.6, "LC-ωPBE-D3(BJ)": 45.0, "ωB97M-V in C-PCM": 32.3}, "range_over_the_methods_kJ_per_mol": 19.4, "that_range_as_percent_of_ωB97M-V's_barrier": 58, "by_ωB97M-V_it_runs": "from the separate reactants to saddle 1", "its_parts_by_ωB97M-V_kJ_per_mol": {"energy_in_a_vacuum": -99.3, "the_continuum": 52.1, "zero_point_energy": 14.8, "thermal_enthalpy": -7.4, "minus_T_times_entropy": 73.4}, "the_same_rise_by_the_structures'_B3LYP-D4_kJ_per_mol": 42.3}, "rates": [{"celsius": 25, "barrier_by_ωB97M-V_kJ_per_mol": 33.7, "log10_of_the_rate_per_second_with_1_mol_per_L_of_etchant": {"ωB97M-V": 6.9, "PBE0-D3(BJ)": 6.1, "r²SCAN-D4": 8.3, "LC-ωPBE-D3(BJ)": 4.9, "ωB97M-V in C-PCM": 7.1}, "log10_of_the_dilute_rate_constant_from_the_separate_reactants_by_ωB97M-V_L_per_mol_s": 6.9}, {"celsius": 80, "barrier_by_ωB97M-V_kJ_per_mol": 46.4, "log10_of_the_rate_per_second_with_1_mol_per_L_of_etchant": {"ωB97M-V": 6.0, "PBE0-D3(BJ)": 5.3, "r²SCAN-D4": 7.2, "LC-ωPBE-D3(BJ)": 4.3, "ωB97M-V in C-PCM": 6.2}}], "net_reaction": {"about": "That bond's reaction with the neutral reagent, between separate molecules in the continuum with no explicit water, each at 1 mol/L but for water, which is pure. Against eight measured equilibria, ωB97M-V's net reactions are 28 kJ/mol (109%) too favourable for the four in which HF replaces a borate's OH, and 6 (47%) off on average for the rest. Against the NBS tables (Wagman et al., J. Phys. Chem. Ref. Data 11, Suppl. 2, 1982), ωB97M-V in SMD hydrates a lone HF 14 kJ/mol (43%) too weakly, and a water 4 kJ/mol (16%) too strongly, which by itself makes the side with HF too high.", "smiles": "CC(=O)O[Si](O)(O)O + F >> CC(=O)O + O[Si](O)(O)F", "free_energy_at_25_C_kJ_per_mol": {"ωB97M-V": -57.5, "PBE0-D3(BJ)": -57.8, "r²SCAN-D4": -60.9, "LC-ωPBE-D3(BJ)": -57.1, "CCSD(T)": -57.7, "ωB97M-V in C-PCM": -55.1}, "energy_without_thermal_terms_by_ωB97M-V_kJ_per_mol": -50.1}, "starts_in_the_search": 8285, "series": ["Si(OH)₃ bound to a precursor's leftover group, in which what changes is the group that leaves", "Si(OH)₃–OC(O)CH₃ with each etchant"], "structures_ang": {"the separate cluster": ["C -2.534 -0.307 -0.201", "C -1.200 0.358 -0.082", "O -1.012 1.557 0.022", "O -0.172 -0.512 -0.095", "Si 1.450 -0.107 0.027", "O 1.809 0.582 -1.398", "O 2.284 -1.489 0.184", "O 1.727 0.811 1.341", "H -3.338 0.437 -0.191", "H -2.565 -0.892 -1.133", "H -2.659 -1.015 0.633", "H 2.705 0.912 -1.568", "H 2.269 -1.978 1.021", "H 1.236 1.642 1.439"], "the reactants' complex": ["C -3.548 -0.208 -2.821", "C -2.402 0.308 -2.007", "O -1.888 1.406 -2.137", "O -1.972 -0.574 -1.092", "Si -0.729 -0.370 0.019", "O -0.685 -1.835 0.710", "O 0.688 -0.059 -0.728", "O -1.180 0.840 1.002", "F 0.783 1.995 2.254", "F 1.817 0.291 3.437", "O 1.784 2.294 -0.198", "O 1.523 -2.149 2.185", "O 2.847 -1.758 -0.220", "H -3.867 0.539 -3.557", "H -4.383 -0.461 -2.149", "H -3.244 -1.137 -3.327", "H 0.094 -2.011 1.313", "H 1.632 -1.306 2.676", "H -0.476 1.315 1.523", "H 1.356 1.067 2.907", "H 1.365 3.057 -0.625", "H 1.478 2.320 0.741", "H 1.083 0.857 -0.635", "H 2.137 -2.065 1.417", "H 2.133 -1.135 -0.487", "H 3.653 -1.221 -0.199"], "saddle 1": ["C -2.243 -1.624 -3.073", "C -1.355 -1.141 -1.959", "O -0.267 -1.661 -1.706", "O -1.853 -0.124 -1.293", "Si -1.165 0.701 0.090", "O -1.126 -0.571 1.117", "O -2.471 1.704 0.183", "O 0.196 1.206 -0.656", "F -0.527 1.887 1.747", "F 1.404 1.722 2.996", "O 2.516 2.113 0.496", "O 1.218 -1.028 2.423", "O 2.055 -1.429 -0.171", "H -1.787 -2.471 -3.598", "H -2.424 -0.797 -3.777", "H -3.219 -1.919 -2.658", "H -0.334 -0.685 1.701", "H 1.634 -1.171 1.539", "H 0.961 1.579 -0.157", "H 0.506 1.800 2.442", "H 2.362 1.994 1.454", "H 3.173 1.437 0.266", "H -2.407 2.346 0.906", "H 1.494 -0.134 2.699", "H 1.209 -1.436 -0.674", "H 2.450 -2.298 -0.338"], "intermediate 1": ["C 2.615 -0.132 -2.648", "C 2.002 0.149 -1.302", "O 1.900 1.313 -0.865", "O 1.584 -0.893 -0.659", "Si 0.609 -1.108 0.956", "O 1.689 -2.317 1.346", "O 0.883 0.472 1.413", "O -0.705 -1.429 -0.032", "F -0.257 -1.409 2.380", "F -3.294 -1.237 1.008", "O -1.210 1.920 2.360", "O -1.439 0.688 -1.637", "O -3.025 1.096 0.550", "H 3.325 -0.968 -2.575", "H 3.112 0.759 -3.050", "H 1.811 -0.441 -3.337", "H 2.386 -2.444 0.687", "H 1.285 1.010 0.685", "H -1.552 -1.541 0.443", "H -3.206 -0.209 0.823", "H -0.427 1.378 2.082", "H -1.418 1.622 3.259", "H -0.686 1.297 -1.678", "H -1.092 -0.109 -1.169", "H -2.492 1.090 -0.288", "H -2.398 1.440 1.245"], "saddle 2": ["C 2.729 0.022 -2.690", "C 1.965 0.087 -1.387", "O 1.627 1.220 -0.931", "O 1.657 -1.005 -0.816", "Si 0.429 -1.239 1.106", "O 1.578 -2.388 1.355", "O 0.770 0.345 1.368", "O -0.764 -1.566 0.013", "F -0.390 -1.511 2.511", "F -3.300 -1.178 0.911", "O -1.196 1.928 2.423", "O -1.263 0.749 -1.542", "O -2.954 1.145 0.545", "H 2.000 0.103 -3.514", "H 3.265 -0.931 -2.794", "H 3.425 0.867 -2.775", "H 2.237 -2.441 0.647", "H 1.100 0.828 0.550", "H -1.673 -1.592 0.389", "H -3.175 -0.127 0.767", "H -0.447 1.356 2.123", "H -1.406 1.622 3.319", "H -1.062 -0.136 -1.164", "H -0.421 1.230 -1.439", "H -2.365 1.143 -0.258", "H -2.367 1.471 1.283"], "the products' complex": ["C 2.557 0.305 -2.753", "C 2.062 -0.226 -1.426", "O 1.283 0.530 -0.752", "O 2.432 -1.365 -1.034", "Si 0.316 -1.652 1.930", "O 0.962 -2.565 0.759", "O 0.563 -0.070 1.640", "O -1.230 -2.026 2.237", "F 1.051 -1.992 3.328", "F -2.902 -1.371 0.383", "O -1.358 1.785 2.202", "O -0.999 1.465 -1.833", "O -2.715 0.956 0.095", "H 3.127 -0.452 -3.307", "H 3.197 1.183 -2.570", "H 1.702 0.647 -3.357", "H 1.564 -2.107 0.088", "H 0.874 0.174 0.697", "H -1.902 -1.807 1.530", "H -2.808 -0.192 0.220", "H -0.623 1.129 2.106", "H -1.775 1.581 3.053", "H -0.109 1.192 -1.487", "H -0.926 2.414 -2.014", "H -2.076 1.157 -0.661", "H -2.268 1.308 0.925"]}, "run_times": ["search by a learned potential (OrbMol-v2) plus a model of solvation (26 atoms): 762 s on 32 vCPUs (AMD EPYC).", "convergence of saddles, with the descents to their ends, by B3LYP-D4 in C-PCM water, in PySCF, 2 runs (26 atoms): 651 to 697 s each on 8 vCPUs (AMD EPYC).", "relaxation of the lowest candidates by B3LYP-D4 in C-PCM water, in PySCF, 3 runs (26 atoms): 402 to 521 s each on 8 vCPUs (AMD EPYC).", "vibrations by B3LYP-D4 in C-PCM water, in PySCF, 6 runs (14 to 26 atoms): 160 to 1,392 s each on 16 vCPUs (AMD EPYC, Intel Xeon).", "search by a learned potential (OrbMol-v2) plus a model of solvation, 2 runs (12 to 14 atoms): 91 to 333 s each on 16 vCPUs (AMD EPYC).", "relaxation of the lowest candidates by B3LYP-D4 in C-PCM water, in PySCF, 5 runs (2 to 14 atoms): 12 to 159 s each on 4 vCPUs (AMD EPYC).", "vibrations by B3LYP-D4 in C-PCM water, in PySCF, 4 runs (2 to 12 atoms): 7 to 189 s each on 4 vCPUs (AMD EPYC).", "search by a learned potential (OrbMol-v2) plus a model of solvation, 3 runs (2 to 8 atoms): 11 to 142 s each on 4 vCPUs (AMD EPYC).", "def2-TZVPD single points in PySCF, in four functionals in SMD water, and in ωB97M-V also in C-PCM and a vacuum, 10 runs (2 to 26 atoms): 11 to 1,392 s each on 4 vCPUs (AMD EPYC, Intel Xeon)."]}